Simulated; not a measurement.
{"series": "Ions by the loss of Cp from MCpF, in the gas", "what_changes": "the central atom, M", "about": "These values are gathered from the members' own records, and the series may have further members that aren't given here. A pair of members is compared in the methods that have both. The methods disagree on it if two put it in opposite orders, each by more than any stated margin, and it's otherwise too close to tell if one is within that margin. Signs are counted likewise. A percentage is null where the mean size is within the margin. Agreement between methods doesn't show that they're right.", "quantities": [{"quantity": "the threshold at 0 K of dissociative attachment, with the electron on what is lost, in eV", "methods_and_checks": ["A threshold is the least energy that an electron has to bring for the parts at rest, with no barrier or resonance calculated, and a negative one means that the step gives out energy. Single points in PySCF, in a triple-zeta basis with diffuse functions (quadruple zeta for CCSD(T)), on ωB97X-D3(BJ) structures, with a shared spin–orbit shift and, unless the value is vertical, zero-point energy. A member may never have been made. Each ion has the lowest form that any start reached. Other isomers weren't searched for, and may lie lower. Thresholds of attachment aren't checked against measurements."], "members": [{"member": "e⁻ + TiCpF → TiF + Cp⁻", "ωB97M-V": 2.61, "PBE0-D3(BJ)": 2.6, "r²SCAN-D4": 2.6, "B2GP-PLYP-D3(BJ)": 2.69, "CCSD(T)": 2.89}, {"member": "e⁻ + ZrCpF → ZrF + Cp⁻", "note": "The methods disagree on the spin of ZrF: the quartet is lower in PBE0-D3(BJ) and r²SCAN-D4, by up to 0.18 eV. The relaxed ZrF is taken as the doublet in every method. In the reference determinant of B2GP-PLYP-D3(BJ), ZrF is a mixture of spins (⟨S²⟩ is 0.92, against 0.75 for a pure doublet), which makes B2GP-PLYP-D3(BJ) less sure.", "ωB97M-V": 2.77, "PBE0-D3(BJ)": 3.14, "r²SCAN-D4": 2.97, "B2GP-PLYP-D3(BJ)": 2.99, "CCSD(T)": 2.79}, {"member": "e⁻ + HfCpF → HfF + Cp⁻", "note": "In ωB97M-V, HfCpF is a mixture of spins (⟨S²⟩ is 0.41, against 0.00 for a pure singlet), and no energy is corrected for that.", "ωB97M-V": 2.48, "PBE0-D3(BJ)": 2.61, "r²SCAN-D4": 2.69, "B2GP-PLYP-D3(BJ)": 2.56, "CCSD(T)": 2.41}, {"member": "e⁻ + VCpF → VF + Cp⁻", "ωB97M-V": 2.77, "PBE0-D3(BJ)": 2.77, "r²SCAN-D4": 2.79, "B2GP-PLYP-D3(BJ)": 2.82, "CCSD(T)": 3.05}, {"member": "e⁻ + CrCpF → CrF + Cp⁻", "ωB97M-V": 1.43, "PBE0-D3(BJ)": 1.35, "r²SCAN-D4": 1.3, "B2GP-PLYP-D3(BJ)": 1.45, "CCSD(T)": 1.62}, {"member": "e⁻ + MoCpF → MoF + Cp⁻", "ωB97M-V": 2.23, "PBE0-D3(BJ)": 2.18, "r²SCAN-D4": 2.06, "B2GP-PLYP-D3(BJ)": 2.44, "CCSD(T)": 2.36}, {"member": "e⁻ + MnCpF → MnF + Cp⁻", "ωB97M-V": 1.57, "PBE0-D3(BJ)": 1.45, "r²SCAN-D4": 1.4, "B2GP-PLYP-D3(BJ)": 1.46, "CCSD(T)": 1.58}, {"member": "e⁻ + NiCpF → NiF + Cp⁻", "note": "ωB97M-V is 0.44 eV from CCSD(T) for this value, so the main value is unsure. In r²SCAN-D4, NiF slid away from the electronic state that it started in.", "ωB97M-V": 1.78, "PBE0-D3(BJ)": 1.98, "r²SCAN-D4": 2.22, "B2GP-PLYP-D3(BJ)": 1.37, "CCSD(T)": 2.22}, {"member": "e⁻ + PdCpF → PdF + Cp⁻", "note": "ωB97M-V is 0.37 eV from CCSD(T) for this value, so the main value is unsure. The singlet of PdCpF lies too close to its triplet to be sure of its spin.", "ωB97M-V": 0.27, "PBE0-D3(BJ)": 0.55, "r²SCAN-D4": 0.93, "B2GP-PLYP-D3(BJ)": 0.56, "CCSD(T)": 0.64}, {"member": "e⁻ + SiCpF → SiF + Cp⁻", "ωB97M-V": 1.57, "PBE0-D3(BJ)": 1.57, "r²SCAN-D4": 1.51, "B2GP-PLYP-D3(BJ)": 1.47, "CCSD(T)": 1.45}], "agreement": {"margin": 0.05, "all methods": {"on_each_member's_sign": {"agree": 10, "disagree": 0}, "on_each_pair's_order": {"agree": 34, "disagree": 9, "too_close_to_tell": 2}}, "PBE0-D3(BJ) against ωB97M-V": {"on_each_member's_sign": {"agree": 10, "disagree": 0}, "on_each_pair's_order": {"agree": 42, "disagree": 0, "too_close_to_tell": 3}, "mean_difference": 0.072, "mean_absolute_difference_as_percent_of_the_mean_size": 6.4, "mean_absolute_difference_in_changes_between_members_as_percent_of_their_mean_size": 21.4}, "r²SCAN-D4 against ωB97M-V": {"on_each_member's_sign": {"agree": 10, "disagree": 0}, "on_each_pair's_order": {"agree": 41, "disagree": 2, "too_close_to_tell": 2}, "mean_difference": 0.099, "mean_absolute_difference_as_percent_of_the_mean_size": 10.6, "mean_absolute_difference_in_changes_between_members_as_percent_of_their_mean_size": 35.4}, "B2GP-PLYP-D3(BJ) against ωB97M-V": {"on_each_member's_sign": {"agree": 10, "disagree": 0}, "on_each_pair's_order": {"agree": 38, "disagree": 3, "too_close_to_tell": 4}, "mean_difference": 0.033, "mean_absolute_difference_as_percent_of_the_mean_size": 8.1, "mean_absolute_difference_in_changes_between_members_as_percent_of_their_mean_size": 25.8}, "CCSD(T) against ωB97M-V": {"on_each_member's_sign": {"agree": 10, "disagree": 0}, "on_each_pair's_order": {"agree": 39, "disagree": 2, "too_close_to_tell": 4}, "mean_difference": 0.153, "mean_absolute_difference_as_percent_of_the_mean_size": 9.8, "mean_absolute_difference_in_changes_between_members_as_percent_of_their_mean_size": 25.6}}}, {"quantity": "the threshold at 0 K of dissociative ionisation, in eV", "methods_and_checks": ["A threshold is the least energy that an electron has to bring for the parts at rest, with no barrier or resonance calculated, and a negative one means that the step gives out energy. Single points in PySCF, in a triple-zeta basis with diffuse functions (quadruple zeta for CCSD(T)), on ωB97X-D3(BJ) structures, with a shared spin–orbit shift and, unless the value is vertical, zero-point energy. A member may never have been made. Each ion has the lowest form that any start reached. Other isomers weren't searched for, and may lie lower. The check that follows covers only the members that are marked as within it. On 16 measured thresholds of dissociative ionisation (of halomethanes, three hydrides and three carbonyls), ωB97M-V is off by a mean of 0.25 eV (2.1%), which passes the limit of 3% that was set beforehand, as do its trends."], "members": [{"member": "e⁻ + TiCpF → TiF⁺ + Cp + 2 e⁻", "note": "ωB97M-V is 0.41 eV from CCSD(T) for this value, so the main value is unsure.", "ωB97M-V": 11.22, "PBE0-D3(BJ)": 11.34, "r²SCAN-D4": 11.42, "B2GP-PLYP-D3(BJ)": 11.42, "CCSD(T)": 11.62}, {"member": "e⁻ + ZrCpF → ZrF⁺ + Cp + 2 e⁻", "ωB97M-V": 11.32, "PBE0-D3(BJ)": 11.42, "r²SCAN-D4": 11.31, "B2GP-PLYP-D3(BJ)": 11.53, "CCSD(T)": 11.5}, {"member": "e⁻ + HfCpF → HfF⁺ + Cp + 2 e⁻", "note": "In ωB97M-V, HfCpF is a mixture of spins (⟨S²⟩ is 0.41, against 0.00 for a pure singlet), and no energy is corrected for that. In ωB97M-V, HfF⁺ is a mixture of spins (⟨S²⟩ is 0.38, against 0.00 for a pure singlet), and no energy is corrected for that.", "ωB97M-V": 11.41, "PBE0-D3(BJ)": 11.46, "r²SCAN-D4": 11.4, "B2GP-PLYP-D3(BJ)": 11.55, "CCSD(T)": 11.44}, {"member": "e⁻ + VCpF → VF⁺ + Cp + 2 e⁻", "note": "ωB97M-V is 0.36 eV from CCSD(T) for this value, so the main value is unsure.", "ωB97M-V": 11.87, "PBE0-D3(BJ)": 11.99, "r²SCAN-D4": 12.09, "B2GP-PLYP-D3(BJ)": 11.96, "CCSD(T)": 12.23}, {"member": "e⁻ + CrCpF → CrF⁺ + Cp + 2 e⁻", "ωB97M-V": 11.19, "PBE0-D3(BJ)": 11.24, "r²SCAN-D4": 11.34, "B2GP-PLYP-D3(BJ)": 11.21, "CCSD(T)": 11.43}, {"member": "e⁻ + MoCpF → MoF⁺ + Cp + 2 e⁻", "note": "CCSD(T) is unsure, since its triples move it by 0.61 eV for this value.", "ωB97M-V": 11.88, "PBE0-D3(BJ)": 11.96, "r²SCAN-D4": 12.01, "B2GP-PLYP-D3(BJ)": 12.18, "CCSD(T)": 12.18}, {"member": "e⁻ + MnCpF → MnF⁺ + Cp + 2 e⁻", "ωB97M-V": 11.27, "PBE0-D3(BJ)": 11.24, "r²SCAN-D4": 11.22, "B2GP-PLYP-D3(BJ)": 11.29, "CCSD(T)": 11.44}, {"member": "e⁻ + NiCpF → NiF⁺ + Cp + 2 e⁻", "note": "ωB97M-V is 0.48 eV from CCSD(T) for this value, so the main value is unsure.", "ωB97M-V": 12.78, "PBE0-D3(BJ)": 12.81, "r²SCAN-D4": 13.06, "B2GP-PLYP-D3(BJ)": 12.81, "CCSD(T)": 13.26}, {"member": "e⁻ + SiCpF → SiF⁺ + Cp + 2 e⁻", "ωB97M-V": 10.51, "PBE0-D3(BJ)": 10.83, "r²SCAN-D4": 10.77, "B2GP-PLYP-D3(BJ)": 10.64, "CCSD(T)": 10.62}], "agreement": {"margin": 0.05, "all methods": {"on_each_member's_sign": {"agree": 9, "disagree": 0}, "on_each_pair's_order": {"agree": 25, "disagree": 5, "too_close_to_tell": 6}}, "PBE0-D3(BJ) against ωB97M-V": {"on_each_member's_sign": {"agree": 9, "disagree": 0}, "on_each_pair's_order": {"agree": 30, "disagree": 0, "too_close_to_tell": 6}, "mean_difference": 0.0933, "mean_absolute_difference_as_percent_of_the_mean_size": 0.9, "mean_absolute_difference_in_changes_between_members_as_percent_of_their_mean_size": 14.8}, "r²SCAN-D4 against ωB97M-V": {"on_each_member's_sign": {"agree": 9, "disagree": 0}, "on_each_pair's_order": {"agree": 28, "disagree": 2, "too_close_to_tell": 6}, "mean_difference": 0.13, "mean_absolute_difference_as_percent_of_the_mean_size": 1.3, "mean_absolute_difference_in_changes_between_members_as_percent_of_their_mean_size": 21.1}, "B2GP-PLYP-D3(BJ) against ωB97M-V": {"on_each_member's_sign": {"agree": 9, "disagree": 0}, "on_each_pair's_order": {"agree": 31, "disagree": 0, "too_close_to_tell": 5}, "mean_difference": 0.127, "mean_absolute_difference_as_percent_of_the_mean_size": 1.1, "mean_absolute_difference_in_changes_between_members_as_percent_of_their_mean_size": 16.5}, "CCSD(T) against ωB97M-V": {"on_each_member's_sign": {"agree": 9, "disagree": 0}, "on_each_pair's_order": {"agree": 26, "disagree": 3, "too_close_to_tell": 7}, "mean_difference": 0.252, "mean_absolute_difference_as_percent_of_the_mean_size": 2.2, "mean_absolute_difference_in_changes_between_members_as_percent_of_their_mean_size": 25.2}}}, {"quantity": "the threshold at 0 K of dissociative attachment, with the electron on what remains, in eV", "methods_and_checks": ["A threshold is the least energy that an electron has to bring for the parts at rest, with no barrier or resonance calculated, and a negative one means that the step gives out energy. Single points in PySCF, in a triple-zeta basis with diffuse functions (quadruple zeta for CCSD(T)), on ωB97X-D3(BJ) structures, with a shared spin–orbit shift and, unless the value is vertical, zero-point energy. A member may never have been made. Each ion has the lowest form that any start reached. Other isomers weren't searched for, and may lie lower. Thresholds of attachment aren't checked against measurements."], "members": [{"member": "e⁻ + TiCpF → TiF⁻ + Cp", "ωB97M-V": 3.43, "PBE0-D3(BJ)": 3.53, "r²SCAN-D4": 3.56, "B2GP-PLYP-D3(BJ)": 3.62, "CCSD(T)": 3.61}, {"member": "e⁻ + ZrCpF → ZrF⁻ + Cp", "note": "In the reference determinant of B2GP-PLYP-D3(BJ), ZrF⁻ is a mixture of spins (⟨S²⟩ is 2.21, against 2.00 for a pure triplet), which makes B2GP-PLYP-D3(BJ) less sure.", "ωB97M-V": 3.77, "PBE0-D3(BJ)": 3.87, "r²SCAN-D4": 3.81, "B2GP-PLYP-D3(BJ)": 4.12, "CCSD(T)": 3.82}, {"member": "e⁻ + HfCpF → HfF⁻ + Cp", "note": "In ωB97M-V, HfCpF is a mixture of spins (⟨S²⟩ is 0.41, against 0.00 for a pure singlet), and no energy is corrected for that.", "ωB97M-V": 4.28, "PBE0-D3(BJ)": 4.13, "r²SCAN-D4": 4.09, "B2GP-PLYP-D3(BJ)": 4.36, "CCSD(T)": 4.11}, {"member": "e⁻ + VCpF → VF⁻ + Cp", "ωB97M-V": 3.62, "PBE0-D3(BJ)": 3.75, "r²SCAN-D4": 3.8, "B2GP-PLYP-D3(BJ)": 3.76, "CCSD(T)": 3.82}, {"member": "e⁻ + CrCpF → CrF⁻ + Cp", "ωB97M-V": 2.3, "PBE0-D3(BJ)": 2.35, "r²SCAN-D4": 2.32, "B2GP-PLYP-D3(BJ)": 2.42, "CCSD(T)": 2.46}, {"member": "e⁻ + MoCpF → MoF⁻ + Cp", "note": "The methods disagree on the spin of MoF⁻: the septet is lower in r²SCAN-D4, by up to 0.07 eV. The relaxed MoF⁻ is taken as the quintet in every method.", "ωB97M-V": 3.14, "PBE0-D3(BJ)": 3.27, "r²SCAN-D4": 3.13, "B2GP-PLYP-D3(BJ)": 3.49, "CCSD(T)": 3.23}, {"member": "e⁻ + MnCpF → MnF⁻ + Cp", "ωB97M-V": 2.01, "PBE0-D3(BJ)": 2.15, "r²SCAN-D4": 2.15, "B2GP-PLYP-D3(BJ)": 2.13, "CCSD(T)": 2.17}, {"member": "e⁻ + NiCpF → NiF⁻ + Cp", "note": "The methods disagree on the spin of NiF⁻: the singlet is lower in B2GP-PLYP-D3(BJ), by up to 0.20 eV. The relaxed NiF⁻ is taken as the triplet in every method. ωB97M-V is 0.50 eV from CCSD(T) for this value, so the main value is unsure. Its own record has more doubts.", "ωB97M-V": 2.13, "PBE0-D3(BJ)": 2.19, "r²SCAN-D4": 2.27, "B2GP-PLYP-D3(BJ)": 2.24, "CCSD(T)": 2.63}, {"member": "e⁻ + SiCpF → SiF⁻ + Cp", "ωB97M-V": 2.61, "PBE0-D3(BJ)": 2.36, "r²SCAN-D4": 2.17, "B2GP-PLYP-D3(BJ)": 2.54, "CCSD(T)": 2.44}], "agreement": {"margin": 0.05, "all methods": {"on_each_member's_sign": {"agree": 9, "disagree": 0}, "on_each_pair's_order": {"agree": 30, "disagree": 3, "too_close_to_tell": 3}}, "PBE0-D3(BJ) against ωB97M-V": {"on_each_member's_sign": {"agree": 9, "disagree": 0}, "on_each_pair's_order": {"agree": 34, "disagree": 0, "too_close_to_tell": 2}, "mean_difference": 0.0344, "mean_absolute_difference_as_percent_of_the_mean_size": 4.1, "mean_absolute_difference_in_changes_between_members_as_percent_of_their_mean_size": 14.9}, "r²SCAN-D4 against ωB97M-V": {"on_each_member's_sign": {"agree": 9, "disagree": 0}, "on_each_pair's_order": {"agree": 31, "disagree": 2, "too_close_to_tell": 3}, "mean_difference": 0.00111, "mean_absolute_difference_as_percent_of_the_mean_size": 4.7, "mean_absolute_difference_in_changes_between_members_as_percent_of_their_mean_size": 22.2}, "B2GP-PLYP-D3(BJ) against ωB97M-V": {"on_each_member's_sign": {"agree": 9, "disagree": 0}, "on_each_pair's_order": {"agree": 36, "disagree": 0}, "mean_difference": 0.154, "mean_absolute_difference_as_percent_of_the_mean_size": 5.6, "mean_absolute_difference_in_changes_between_members_as_percent_of_their_mean_size": 15.3}, "CCSD(T) against ωB97M-V": {"on_each_member's_sign": {"agree": 9, "disagree": 0}, "on_each_pair's_order": {"agree": 32, "disagree": 2, "too_close_to_tell": 2}, "mean_difference": 0.111, "mean_absolute_difference_as_percent_of_the_mean_size": 6.2, "mean_absolute_difference_in_changes_between_members_as_percent_of_their_mean_size": 23.6}}}]}